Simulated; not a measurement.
{"formula": "ScMg", "space_group": "Pm-3m", "property": "a calculation that gave no result", "of": {"calculation": "a search for hops in a learned potential", "settings": {"ion": "Mg", "by": "vacancy"}}, "method": {"name": "a search for hops in a learned potential, for the crystal as relaxed in r²SCAN", "program": "UPET 0.3.1, and the DFT code"}, "caution": "The crystal's structure or ground state is in some doubt; see the notes after the results.", "structure": {"cell": {"a": 3.598}, "sites": [["Sc", "1a", 0, 0, 0], ["Mg", "1b", 0.5, 0.5, 0.5]], "relaxed_in": "r²SCAN", "starting_structure": "a calculated one from the Materials Project"}, "ground_state": {"method": "r²SCAN", "program": "dft", "energy_above_hull_meV_per_atom": 0, "magnetic_order": "antiferromagnetic", "kind_of_order_is_decided_in_this_method": false}, "notes_on_the_results": {"notes": ["No barrier is given for Mg by vacancies, since the lowest path that was found between Mg's own sites needs a hop of 3.60 Å, while Sc's lie 3.12 Å from them, so that a cycle of jumps through those, which isn't tried, may be lower. So DFT had no sound path to calculate. The search ran in the learned potential PET-OMat, in a supercell of 64 atoms that repeats every 12.5 Å, with the crystal's lattice held. The vacancy and its saddles were then relaxed again in a cell of 256 atoms (20.4 Å), whose energies are given. Energies are counted from the vacancy's lowest form. The lowest hop is one of 3.60 Å along ⟨100⟩, with its saddle at 1.67 eV (1.24 in the smaller cell). Of 2 candidate hops, 1 was followed to a saddle. As the potential relaxes them, without DFT, the hops that it followed to a saddle cross the crystal in all three directions at 1.67 eV, which fails a check and may be far off. That figure doesn't count as a value. Every barrier, place, length and energy here, but the perfect crystal's, comes from structures that the learned potential relaxed and DFT didn't. Within one search, any second potential only recalculates the energies, with no atom moved, and its figures aren't given here.", "The remaining notes are on the crystal's structure and ground state.", "The magnetic order is undecided, since the lowest states are too close to rank with confidence. DFT often gives a metal weak moments that the real one lacks, so this one's may not be real.", "In its magnetic order, a distortion strains the crystal by up to 0.8%, which is averaged out in the structure that is given."]}, "run_times": {"this_calculation": ["The learned potential PET-OMat, relaxations and nudged elastic bands for a vacancy's hops, then single points of the smaller cell in MACE-MPA-0 (63 atoms, at least 1 path, minima and saddles relaxed again with 255 atoms): 63 s on 16 vCPUs (AMD EPYC)."]}}